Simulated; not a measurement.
{"title": "Selective deposition: binding and first reactions of RuCp₂ [bis(cyclopentadienyl)ruthenium] on Ru(0001), with a full layer of H in fcc hollows", "notation": "A star marks what is bound to the surface. Cp is cyclopentadienyl.", "series": [{"series": "Selective deposition: RuCp₂ [bis(cyclopentadienyl)ruthenium] on each surface", "what_changes": "the surface"}, {"series": "Selective deposition: each precursor on Ru(0001), with a full layer of H in fcc hollows", "what_changes": "the precursor"}], "method": {"slab": "The slab was cut from the bulk crystal, with 4 atomic layers. The lowest 2 are held at the bulk's places. For this record DFT relaxed all but the 32 held atoms of the slab's 80 (Ru₆₄H₁₆), in a periodic cell of 10.79 by 10.79 Å at 120° (1.01 nm²) that is 27.5 Å high.", "dft": "Plane-wave PAW DFT, with a cutoff of 510 eV (around which the plane waves fade out), a 3×3 mesh of k-points shifted from Γ by 0.5 and 0.5 of a step, Gaussian smearing of 0.2 eV and a dipole correction. Each gas is one molecule in a box, at the same cutoff. Structures were converged on r²SCAN+rVV10's own forces, to 0.03 eV/Å unless a doubt says otherwise, by our optimiser, in which a learned potential only chooses the next point. Each energy is then a single point with a search for lower electronic states, magnetic ones included. The values in optB88-vdW, rev-vdW-DF2 and RPBE are such single points on r²SCAN+rVV10's structures, and not those methods' own minima or saddles. RPBE has no dispersion term, so can put a state that dispersion binds, as it does a large adsorbed molecule, far too high.", "search_for_poses": "Poses of the whole molecule were proposed by the learned potential PET-MAD-S 1.6.0 and another learned potential, from 240 starts and by brief heating. DFT relaxed 5 of the lowest. The bound state is the lowest that stayed whole, of those and of the reactions' own starts, and a lower one may exist.", "search_for_reactions": "The sorts of reaction were chosen by rule, from the molecule's groups and the face's sites. Each was searched with the potential PET-MAD (PET-MAD-S 1.6, learned from r²SCAN without spin), with D3(BJ) added, from many docked starts at a few sites of each kind and from the lowest poses, by climbing from half-made bonds and by driving them. DFT followed the likeliest paths of the likeliest sorts, going by their tops and by how firmly their products are held. A product is its own path's, and a lower one may lie at another site. A saddle has a negative curvature in DFT, and was followed down on both sides. No barrier was searched for between the gas, the bound state and a path's own start. A lower path, or another reaction altogether, may exist.", "warnings": "The optimiser's points go through the program's interface for dynamics, which can warn of a trajectory's energy whenever the search jumps to an unrelated structure. A real change of electronic state at a given structure shows against its single point, and is then listed as a doubt.", "states": "All of these are r²SCAN+rVV10's, unless a key names another method. An atom's number is its place in the cell, and a bonded neighbour is any atom within about 1.3 times the sum of the covalent radii, which at a saddle can be a mere contact. Energies count from the surface before the step, with any arriving gas far away. An imaginary wavenumber is from DFT's curvature along a direction that the optimiser's model gave, so its size is a lower limit. Where a molecule has no bound empty level, its LUMO is a state of its box. A d band's centre is taken from 10 eV below the Fermi level to 5 eV above. The dipole is the whole cell's, and is positive where its positive end is on top. Lists of vibrations hold the other atoms still, and so can give a smaller imaginary one. Positions are those of the molecule and the atoms that hold it, with the vacuum along +z."}, "known_errors": ["This method's transition states missed our check against measurements: r²SCAN+rVV10 put 18 of 19, mostly of small molecules on silicon and metals, lower against the gas than experiments do, and was off by 0.38 eV on average (76% of their mean size, or 3.7 decades in a rate at 250 °C), and rev-vdW-DF2 by 0.30 eV (59%). A second check judged r²SCAN+rVV10's mean errors by pass marks that we fixed beforehand. Its measurements are mostly of small molecules, and its desorptions mostly of weakly bound ones, near 200 K. The 55 free-energy barriers to desorption from metals were 22% off, mostly too high, which passes, but is no better than guessing one value for all (rev-vdW-DF2 was 30% off, mostly too low, and misses). Without Au and Ag r²SCAN+rVV10's error is 32%, which would miss. The 31 on bare oxides and graphite were 18% off, which passes (rev-vdW-DF2 was 29% off, and misses). The 20 prefactors of desorption were 1.5 decades off, mostly too high, which only just passes, but is no better than guessing one value for all. The 16 free-energy barriers to a first reaction on metals were 26% off, mostly too low, which misses (rev-vdW-DF2 was 26% off, mostly too low, and misses). The 14 free-energy barriers to a layer's decomposition on metals were 51% off, mostly too high, which misses, and is no better than guessing one value for all (rev-vdW-DF2 was 50% off, and misses). The worst was four times too high, in a perfect layer that left its fragments no free site, and 3 more layers gave no value. The 10 chances that a precursor reacts at a collision were 4.2 decades off, too high in 8, which misses, and is no better than guessing one value for all (rev-vdW-DF2 was 4.0 decades off, too high in 8, and misses). About half of those references are our estimates from the dose that saturates a face, whereas the calculation is for its best site. The 12 chances that H₂ or CH₄ reacts at a collision with a metal were 1.6 decades off, too high in 12, which passes (rev-vdW-DF2 was 1.0 decades off, too high in 10, and passes). The 43 full layers' densities were 27% off, which misses. On metals the outcome was right for 42 of 43 molecules that react on heating, and 18 of 27 that leave whole, which misses. Another 5 of its slowest cases hadn't ended. No rate was checked for a precursor of Mo, Ru or Hf, on a native oxide, or for any precursor on a layer.", "In r²SCAN+rVV10, 39 bound states moved by 0.02 eV on average (1% of the binding), and by 0.2 eV at most. The tops of 34 fastest reactions moved by 0.11 eV (11% of the barrier): four were lower by 0.1 to 0.5 eV, and three were higher, the worst by 0.8 and 1.2 eV. Once a slower reaction's top fell by 0.5 eV, which made it the fastest. Both searches share their potentials and their rules for sites, so they can miss the same path.", "Outside the rates, energies are electronic ones, extrapolated to no smearing, with no zero-point, thermal or entropy terms and no spin–orbit coupling. They hold for this slab and coverage, and the slab's size wasn't varied for this case.", "The face is one ideal slab, without steps, defects or impurities other than any that its description names, and it carries one such molecule in each cell.", "These are calculated steps on ideal slabs, and no forecast of whether or where a film grows, even where the methods agree. A rule that we built on such steps called 22 of 50 published cases of selective deposition rightly (44%), where always saying “no selectivity” gets 25."], "doubts": ["A ligand's leaving with one of the face's H wasn't among the sorts that were searched, and its top might be lower."], "binding": {"value": {"quantity": "adsorption energy, which is negative where it binds. With its sign turned it's the barrier to desorption, if none lies in the way of adsorption", "eV": {"r²SCAN+rVV10": -0.63, "optB88-vdW": -0.67, "rev-vdW-DF2": -0.52, "RPBE": 0.25}, "agreement": "The slab's 3 methods with dispersion agree on the sign, and span 0.15 eV, or 24% of r²SCAN+rVV10's value. RPBE, without dispersion, has the opposite sign to r²SCAN+rVV10."}, "relaxed_poses_above_the_lowest_in_r²SCAN+rVV10_eV": "0.00, 0.01, 0.01, 0.01, 0.03. These are the relaxations' own energies, before any search for a lower magnetic state.", "held_by": "no bond or hydrogen bond, going by distances", "shortest_distances_Å": {"its H to the face's Ru": 3.01}, "states": {"the surface alone": {"bonded_neighbours_Å": {"Ru60": "H79 1.87, H75 1.87, H80 1.87, 9 Ru at 2.62 to 2.70", "Ru64": "H79 1.87, H68 1.87, H67 1.87, 9 Ru at 2.62 to 2.70"}, "bader_charges_e": {"Ru60": 0.21, "Ru64": 0.21}, "work_function_eV": 5.07, "d_band_centres_from_the_fermi_level_eV": {"Ru60": -1.93, "Ru64": -1.93}, "dipole_e_Å": 0.05}, "the free molecule": {"bonded_neighbours_Å": {"Ru81": "10 C at 2.18 to 2.18", "H88": "C83 1.08", "H89": "C84 1.08"}, "bader_charges_e": {"Ru81": 0.66, "H88": 0.04, "H89": 0.04}, "homo_lumo_gap_eV": {"r²SCAN+rVV10": 4.29}}, "the bound molecule": {"bonded_neighbours_Å": {"Ru60": "H79 1.86, H80 1.87, H75 1.87, 9 Ru at 2.62 to 2.70", "Ru64": "H79 1.86, H67 1.87, H68 1.87, 9 Ru at 2.62 to 2.70", "Ru81": "10 C at 2.18 to 2.19", "H88": "C83 1.08", "H89": "C84 1.08"}, "bader_charges_e": {"Ru60": 0.21, "Ru64": 0.21, "Ru81": 0.69, "H88": 0.05, "H89": 0.05, "sum over the atoms from the gas": 0.06}, "work_function_eV": 4.54, "dipole_e_Å": 0.34}}, "vibrations": {"method": "r²SCAN+rVV10, harmonic, with imaginary wavenumbers written as negative", "moving_atoms": "C10H10Ru", "zero_point_energy_less_the_reactants_eV": 0.01, "wavenumbers_per_cm": [3236, 3235, 3226, 3225, 3223, 3217, 3212, 3209, 3209, 3200, 1432, 1432, 1432, 1431, 1384, 1382, 1363, 1362, 1271, 1270, 1122, 1120, 1068, 1067, 1060, 1059, 1019, 1013, 1009, 1003, 898, 895, 889, 887, 846, 844, 843, 840, 822, 820, 819, 814, 808, 807, 605, 603, 598, 594, 442, 441, 388, 387, 381, 325, 142, 141, 64, 54, 46, 38, 10, 7, 0]}, "positions_Å": "Ru60 2.69 7.79 12.34; Ru64 5.39 7.79 12.34; Ru81 4.85 5.62 17.24; C82 3.19 6.96 17.69; C83 3.55 7.11 16.31; C84 4.90 7.57 16.25; C85 5.38 7.70 17.59; C86 4.33 7.33 18.48; H87 2.24 6.64 18.06; H88 2.90 6.91 15.47; H89 5.46 7.77 15.35; H90 6.37 8.03 17.87; H91 4.38 7.33 19.55; C92 4.74 3.65 16.29; C93 4.34 3.54 17.66; C94 5.44 3.93 18.48; C95 6.53 4.28 17.62; C96 6.10 4.11 16.27; H97 4.13 3.43 15.43; H98 3.37 3.22 18.01; H99 5.45 3.96 19.56; H100 7.50 4.61 17.94; H101 6.69 4.28 15.39"}, "reactions": [{"sort": "scission of one of its C–H bonds", "equation": "RuCp₂ → C₁₀H₉Ru* + H*, by C–H scission", "reacting_bonds": {"where_the_path's_search_began": "at a C bonded to two C, one H and one Ru, over one Ru atom", "bonds_to_break": ["C96–H101"], "pairs_that_the_search_drew_together": ["H101–Ru52", "C96–Ru52"]}, "outcome": "One saddle was found on the path. The product has a lower form, which a learned potential found and DFT relaxed, and the way to it wasn't calculated. The reaction energy is that form's.", "values": [{"quantity": "barrier, from the bound molecule to the highest saddle", "eV": {"r²SCAN+rVV10": 1.44, "optB88-vdW": 1.59, "rev-vdW-DF2": 1.46, "RPBE": 2.13}, "agreement": "The slab's 3 methods with dispersion span 0.15 eV, or 10% of r²SCAN+rVV10's value."}, {"quantity": "energy of the highest saddle, from the reactants apart", "eV": {"r²SCAN+rVV10": 0.81, "optB88-vdW": 0.92, "rev-vdW-DF2": 0.95, "RPBE": 2.38}, "agreement": "The slab's 3 methods with dispersion agree on the sign, and span 0.14 eV, or 17% of r²SCAN+rVV10's value. RPBE, without dispersion, has the same sign as r²SCAN+rVV10."}, {"quantity": "reaction energy with all the products on the surface, from the reactants apart", "eV": {"r²SCAN+rVV10": 0.55, "optB88-vdW": 0.63, "rev-vdW-DF2": 0.7, "RPBE": 2.13}, "agreement": "The slab's 3 methods with dispersion agree on the sign, and span 0.15 eV, or 27% of r²SCAN+rVV10's value. RPBE, without dispersion, has the same sign as r²SCAN+rVV10."}], "states": [{"state": "the path's start", "is": "a minimum", "energy_eV": -0.64, "lengths_Å": {"C96–H101": 1.08, "H101–Ru52": 3.09, "C96–Ru52": 3.99}, "bonded_neighbours_Å": {"Ru52": "H67 1.87, H71 1.87, H72 1.88, 9 Ru at 2.62 to 2.70", "C96": "H101 1.08, C95 1.43, C92 1.43, Ru81 2.19", "H101": "C96 1.08"}, "bader_charges_e": {"Ru52": 0.21, "C96": -0.11, "H101": 0.05, "sum over the atoms from the gas": 0.06}, "work_function_eV": 4.53, "dipole_e_Å": 0.35}, {"state": "the saddle", "is": "a saddle", "energy_eV": 0.81, "lengths_Å": {"C96–H101": 1.63, "H101–Ru52": 1.79, "C96–Ru52": 2.18}, "imaginary_wavenumber_per_cm": 681, "bonded_neighbours_Å": {"Ru52": "H101 1.79, H71 1.81, H67 1.81, C96 2.18, 9 Ru at 2.68 to 2.80", "C96": "C95 1.44, C92 1.44, Ru52 2.18, Ru81 2.25", "H101": "Ru52 1.79, Ru49 1.91"}, "bader_charges_e": {"Ru52": 0.29, "C96": -0.27, "H101": 0.03, "sum over the atoms from the gas": -0.06}, "work_function_eV": 4.05, "dipole_e_Å": 0.61, "other_bonds_since_the_reactants": "Ru49–H101 formed, and Ru52–H72 and Ru53–H72 parted"}, {"state": "the path's end", "is": "a minimum", "energy_eV": 0.72, "lengths_Å": {"C96–H101": 2.16, "H101–Ru52": 1.82, "C96–Ru52": 2.13}, "bonded_neighbours_Å": {"Ru52": "H67 1.79, H71 1.79, H101 1.82, C96 2.13, 9 Ru at 2.71 to 2.83", "C96": "C95 1.44, C92 1.44, Ru52 2.13, Ru81 2.27", "H101": "Ru49 1.79, Ru52 1.82, Ru53 1.84"}, "bader_charges_e": {"Ru52": 0.35, "C96": -0.24, "H101": -0.14, "sum over the atoms from the gas": -0.23}, "work_function_eV": 4.14, "dipole_e_Å": 0.56, "other_bonds_since_the_reactants": "Ru49–H101 and Ru53–H101 formed, and Ru52–H72 and Ru53–H72 parted"}, {"state": "the settled product", "bonded_neighbours_Å": {"Ru52": "H101 1.81, H67 1.81, H71 1.82, C96 2.09, 9 Ru at 2.73 to 2.88", "C96": "C92 1.45, C95 1.45, Ru52 2.09, Ru81 2.30", "H101": "Ru52 1.81, Ru53 1.81, Ru49 1.82"}, "bader_charges_e": {"Ru52": 0.38, "C96": -0.14, "H101": -0.23}, "work_function_eV": 2.73, "dipole_e_Å": 1.35}], "vibrations_at_its_top": {"method": "r²SCAN+rVV10, harmonic, with imaginary wavenumbers written as negative", "moving_atoms": "C10H11Ru", "zero_point_energy_less_the_reactants_eV": -0.18, "wavenumbers_per_cm": [3233, 3225, 3221, 3216, 3211, 3208, 3201, 3200, 3196, 1857, 1436, 1433, 1417, 1400, 1377, 1375, 1355, 1311, 1272, 1204, 1133, 1124, 1104, 1071, 1067, 1062, 1042, 1019, 1014, 1008, 905, 902, 895, 876, 854, 847, 846, 842, 826, 823, 821, 817, 815, 743, 613, 610, 587, 582, 559, 446, 437, 429, 396, 390, 381, 332, 241, 211, 143, 137, 90, 49, 45, 34, 15, -684]}, "positions_Å": {"the saddle": "Ru49 -4.03 10.13 12.43; Ru52 -2.68 7.82 12.56; Ru81 -2.80 9.45 16.42; C82 -3.90 10.72 17.80; C83 -4.02 11.27 16.49; C84 -2.71 11.62 16.04; C85 -1.78 11.28 17.06; C86 -2.52 10.73 18.15; H87 -4.71 10.36 18.41; H88 -4.94 11.42 15.94; H89 -2.47 12.08 15.09; H90 -0.71 11.43 17.02; H91 -2.10 10.36 19.08; C92 -3.76 7.69 15.59; C93 -3.28 7.39 16.90; C94 -1.86 7.54 16.89; C95 -1.47 7.93 15.58; C96 -2.64 7.97 14.74; H97 -4.80 7.65 15.28; H98 -3.89 7.11 17.75; H99 -1.20 7.40 17.73; H100 -0.46 8.11 15.25; H101 -2.93 9.19 13.69", "the settled product": "Ru49 -4.06 10.14 12.33; Ru52 -2.69 7.78 12.67; Ru53 -1.34 10.14 12.33; Ru81 -4.03 8.54 16.41; C82 -5.09 9.15 18.26; C83 -5.95 8.30 17.51; C84 -6.19 8.94 16.26; C85 -5.48 10.19 16.26; C86 -4.81 10.32 17.49; H87 -4.69 8.94 19.24; H88 -6.33 7.34 17.82; H89 -6.80 8.55 15.45; H90 -5.47 10.90 15.44; H91 -4.18 11.15 17.79; C92 -3.12 6.71 15.64; C93 -2.67 6.95 16.96; C94 -1.96 8.19 16.96; C95 -1.99 8.70 15.64; C96 -2.64 7.76 14.76; H97 -3.69 5.85 15.31; H98 -2.84 6.31 17.82; H99 -1.50 8.67 17.82; H100 -1.54 9.63 15.31; H101 -2.70 9.47 13.32"}}, {"sort": "scission of its Ru–C₅H₅ bond", "equation": "RuCp₂ → Ru(C₅H₅)* + C₅H₅*", "reacting_bonds": {"where_the_path's_search_began": "with the molecule's Ru brought to a RuH₃ bonded to nine Ru, and its C to a RuH₃ bonded to nine Ru", "bonds_to_break": ["Ru81–C82", "Ru81–C83", "Ru81–C84", "Ru81–C85", "Ru81–C86"], "pairs_that_the_search_drew_together": ["Ru81–Ru52", "C83–Ru64"]}, "outcome": "Two saddles were found on the path. The product has a lower form, which a learned potential found and DFT relaxed, and the way to it wasn't calculated. The reaction energy is that form's.", "doubts": ["Some of these results are doubtful; see the notes after them."], "values": [{"quantity": "barrier, from the bound molecule to the highest saddle", "eV": {"r²SCAN+rVV10": 2.11, "optB88-vdW": 1.98, "rev-vdW-DF2": 2.09, "RPBE": 2.72}, "agreement": "The slab's 3 methods with dispersion span 0.13 eV, or 6% of r²SCAN+rVV10's value."}, {"quantity": "energy of the highest saddle, from the reactants apart", "eV": {"r²SCAN+rVV10": 1.48, "optB88-vdW": 1.32, "rev-vdW-DF2": 1.57, "RPBE": 2.97}, "agreement": "The slab's 3 methods with dispersion agree on the sign, and span 0.25 eV, or 17% of r²SCAN+rVV10's value. RPBE, without dispersion, has the same sign as r²SCAN+rVV10."}, {"quantity": "reaction energy with all the products on the surface, from the reactants apart", "eV": {"r²SCAN+rVV10": 0.19, "optB88-vdW": 0.11, "rev-vdW-DF2": 0.28, "RPBE": 2.05}, "agreement": "The slab's 3 methods with dispersion agree on the sign, and span 0.17 eV, or 89% of r²SCAN+rVV10's value. RPBE, without dispersion, has the same sign as r²SCAN+rVV10."}], "notes": ["Where two minima follow each other on the path, the saddle between them wasn't located. They can differ in conformation or in bonding."], "states": [{"state": "saddle 1", "is": "a saddle", "energy_eV": 1.48, "lengths_Å": {"Ru81–C82": 2.21, "Ru81–C83": 2.99, "Ru81–C84": 3.41, "Ru81–C85": 3.0, "Ru81–C86": 2.23, "Ru81–Ru52": 3.66, "C83–Ru64": 3.87}, "imaginary_wavenumber_per_cm": 53, "bonded_neighbours_Å": {"Ru52": "H67 1.83, H71 1.85, H72 1.88, 9 Ru at 2.66 to 2.72", "Ru64": "H68 1.89, H67 1.90, H79 1.91, 9 Ru at 2.61 to 2.71", "Ru81": "C94 2.08, C93 2.12, C95 2.13, C82 2.21, C86 2.23, C92 2.25, C96 2.27", "C82": "H87 1.08, C83 1.43, C86 1.44, Ru81 2.21", "C83": "H88 1.08, C84 1.40, C82 1.43", "C84": "H89 1.08, C83 1.40, C85 1.40", "C85": "H90 1.08, C84 1.40, C86 1.42", "C86": "H91 1.08, C85 1.42, C82 1.44, Ru81 2.23"}, "bader_charges_e": {"Ru52": 0.18, "Ru64": 0.22, "Ru81": 0.68, "C82": -0.14, "C83": -0.06, "C84": -0.05, "C85": -0.06, "C86": -0.14, "sum over the atoms from the gas": 0.26}, "work_function_eV": 4.02, "dipole_e_Å": 0.63}, {"state": "the settled product", "bonded_neighbours_Å": {"Ru52": "H67 1.88, H71 2.00, 10 Ru at 2.61 to 2.70", "Ru64": "H68 1.86, H79 1.86, H67 1.87, 9 Ru at 2.61 to 2.71", "Ru81": "H76 1.77, H71 1.77, H72 1.77, C94 2.19, C93 2.19, C95 2.20, C92 2.21, C96 2.21, Ru52 2.69, Ru53 2.71, Ru56 2.73", "C82": "H87 1.08, C86 1.45, C83 1.45, Ru54 2.44", "C83": "H88 1.08, C84 1.37, C82 1.45", "C84": "H89 1.08, C83 1.37, C85 1.44", "C85": "H90 1.08, C86 1.37, C84 1.44", "C86": "H91 1.08, C85 1.37, C82 1.45"}, "bader_charges_e": {"Ru52": 0.15, "Ru64": 0.2, "Ru81": 0.48, "C82": -0.14, "C83": -0.06, "C84": -0.04, "C85": -0.05, "C86": -0.06}, "work_function_eV": 4.3, "dipole_e_Å": 0.48}], "notes_on_the_results": {"doubts": ["Ru81–C86 parted between intermediate 1 and intermediate 2, where no saddle was located, so the saddles given are those of other parts of the step.", "At saddle 1 none of the step's own bonds is clearly forming or breaking: each is either well beyond a bond's length or little changed by the unstable mode, in which H87 moves most. So it's either a very loose saddle or that of another motion on the way, such as a group's turning. Values that rest on it are this path's, and a better path may lie lower."]}}], "rates": {"about": "Rates are by transition-state theory, from each named method's energies on r²SCAN+rVV10's structures, with a value for each temperature. The spread is the range of the methods' logarithms. rev-vdW-DF2 and optB88-vdW are close kin, so their agreement shows little. Gases are ideal, with their translation, rigid rotation, symmetry number and spin. Calculated vibrations are r²SCAN+rVV10's harmonic ones, of the whole molecule and of the surface's light atoms that it engages. A small imaginary one counts as real, and any under 50 cm⁻¹ is raised to that. Estimated vibrations come from a rule of ours, which turns a gas's rigid motions into soft vibrations and is fitted to calculated ones, so their prefactors are only typical ones. On 919 calculated states, most of them outside that fit, it misses the free energy's thermal part by 12% on average (about 13-fold in a rate at 280 °C), and by far more with bulky ligands, so it's shifted to match a like calculated state where there is one. Every site is taken to cover 0.2 nm², to match the calculated one, to ignore its neighbours and to trap each molecule that strikes it while it's empty. Desorption follows from that by detailed balance. “At once” marks a constant over kT/h, about 10¹³ s⁻¹, where this theory fails and no spread is given. A reaction's rate is how fast an unreacted site is converted for good, if that were its only reaction. A product can fall back until its by-product leaves, or until a further step uses it up, which is assumed to take a second. Only the time that a site spends unreacted is counted, so a rate can exceed that step's. An H atom that splits off an arriving molecule on a metal is assumed not to return. The rate includes the wait for a molecule, so it can't exceed the collisions, and methods that all reach that limit may still differ on the barrier. Tunnelling, other conformers and a weakly bound molecule's free gliding are left out, so the spread isn't the whole error. These are single steps on an ideal face, and not rates of growth.", "celsius": [150, 250, 350, 450], "gas_pressure_Pa": 10, "log10_collisions_with_a_site_per_second": [4.2, 4.2, 4.1, 4.1], "the_whole_molecule": {"vibrations": "calculated", "entropy_of_adsorption_J_per_mol_K_at_250_C_and_1_bar": -153, "desorption": {"log10_prefactor_per_second_at_250_C": 15.9, "arrhenius_activation_energy_eV_at_250_C": {"r²SCAN+rVV10": 0.52, "rev-vdW-DF2": 0.41, "optB88-vdW": 0.56}, "log10_rate_constant_per_second": {"r²SCAN+rVV10": [9.7, 10.9, 11.7, 12.3], "rev-vdW-DF2": [11.0, 12.0, 12.6, 13.0], "optB88-vdW": [9.3, 10.6, 11.4, 12.0], "spread": [1.7, 1.4, 1.2, 1.0]}}, "log10_share_of_sites_taken_if_it_did_not_react": {"r²SCAN+rVV10": [-5.5, -6.7, -7.6, -8.1], "rev-vdW-DF2": [-6.8, -7.8, -8.5, -8.9], "optB88-vdW": [-5.0, -6.4, -7.3, -7.9], "spread": [1.8, 1.4, 1.2, 1.0]}}, "reactions": [{"equation": "RuCp₂ → C₁₀H₉Ru* + H*, by C–H scission", "note": "By r²SCAN+rVV10 at 150 °C its H could return within a second, so its rate holds only if that H is carried off.", "vibrations": "calculated", "over_its_transition_state_from_the_bound_molecule": {"log10_prefactor_per_second_at_250_C": 12.4, "arrhenius_activation_energy_eV_at_250_C": {"r²SCAN+rVV10": 1.29, "rev-vdW-DF2": 1.31, "optB88-vdW": 1.44}, "log10_rate_constant_per_second": {"r²SCAN+rVV10": [-2.9, 0.0, 2.0, 3.5], "rev-vdW-DF2": [-3.2, -0.3, 1.8, 3.3], "optB88-vdW": [-4.7, -1.4, 0.8, 2.4], "spread": [1.8, 1.4, 1.2, 1.1]}}, "log10_reverse_rate_constant_per_second": {"r²SCAN+rVV10": [11.1, 11.6, 11.9, 12.1], "rev-vdW-DF2": [11.2, 11.6, 11.9, 12.1], "optB88-vdW": [10.8, 11.2, 11.6, 11.9], "spread": [0.4, 0.4, 0.3, 0.2]}, "log10_chance_that_a_colliding_molecule_reacts_before_it_leaves": {"r²SCAN+rVV10": [-12.6, -10.9, -9.7, -8.8], "rev-vdW-DF2": [-14.3, -12.3, -10.9, -9.8], "optB88-vdW": [-14.0, -12.0, -10.6, -9.6], "spread": [1.7, 1.4, 1.2, 1.0]}, "log10_rate_per_site_per_second_if_it_were_the_only_reaction": {"r²SCAN+rVV10": [-8.4, -6.8, -5.6, -4.7], "rev-vdW-DF2": [-10.1, -8.1, -6.7, -5.7], "optB88-vdW": [-9.7, -7.8, -6.5, -5.5], "spread": [1.7, 1.3, 1.1, 1.0]}}, {"equation": "RuCp₂ → Ru(C₅H₅)* + C₅H₅*", "note": "By r²SCAN+rVV10 at 250 °C its product mostly falls back, so its rate rests on the assumed further step, and would be higher if that is quicker, as when its parts move apart on the metal or one of them desorbs.", "vibrations": "calculated and estimated", "over_its_transition_state_from_the_bound_molecule": {"log10_prefactor_per_second_at_250_C": 12.4, "log10_rate_constant_per_second": {"r²SCAN+rVV10": [-11.6, -7.0, -3.9, -1.6], "rev-vdW-DF2": [-11.3, -6.8, -3.7, -1.4], "optB88-vdW": [-10.1, -5.8, -2.9, -0.7], "spread": [1.5, 1.2, 1.0, 0.9]}}, "log10_rate_per_site_per_second_if_it_were_the_only_reaction": {"r²SCAN+rVV10": [-17.1, -15.2, -14.8, -14.5], "rev-vdW-DF2": [-18.1, -16.1, -15.6, -15.2], "optB88-vdW": [-15.3, -14.5, -14.2, -14.0], "spread": [2.8, 1.6, 1.4, 1.2]}}]}, "run_times": ["placing of the adsorbate's starts, by geometry alone: 4 s on 4 vCPUs (AMD EPYC).", "relaxations with a learned potential, and not DFT, 2 runs (101 atoms): 2 to 26 s each on one shared H100.", "anneals by molecular dynamics, and relaxations with a learned potential, and not DFT, 4 runs (101 atoms): 32 to 89 s each on one shared H100.", "search for poses with the learned potential PET-MAD-S 1.6.0 and D3 (101 atoms): 1,045 s on 16 vCPUs (AMD EPYC).", "r²SCAN+rVV10 relaxation, with the learned potential PET-MAD choosing the steps, 13 runs (80 to 101 atoms): 93 to 2,347 s each on 16 vCPUs (AMD EPYC, Intel Xeon).", "r²SCAN+rVV10 single point, with a search for lower electronic states, 27 runs (80 to 101 atoms): 535 to 2,848 s each on 16 vCPUs (AMD EPYC, Intel Xeon).", "r²SCAN+rVV10 relaxation of a molecule in the DFT code, with the learned potential PET-MAD choosing the steps (21 atoms): 41 s on 8 vCPUs (AMD EPYC).", "r²SCAN+rVV10 single point of a molecule in the DFT code, with a search for lower electronic states (21 atoms): 45 s on 8 vCPUs (AMD EPYC).", "search for the step's paths with the learned potential PET-MAD and D3(BJ), 2 runs (101 atoms): 1,351 to 6,198 s each on 16 vCPUs (AMD EPYC, Intel Xeon).", "r²SCAN+rVV10 search for saddles and their ends in the DFT code, with the learned potential PET-MAD choosing the steps, 2 runs (101 atoms): 2,786 to 7,946 s each on 32 vCPUs (AMD EPYC).", "r²SCAN+rVV10 search for saddles and their ends in the DFT code, with the learned potential PET-MAD choosing the steps, 3 runs (101 atoms): 5,612 to 12,338 s each on 16 vCPUs (AMD EPYC, Intel Xeon).", "rev-vdW-DF2 single point of a molecule in the DFT code, with a search for lower electronic states (21 atoms): 24 s on 8 vCPUs (AMD EPYC).", "optB88-vdW single point of a molecule in the DFT code, with a search for lower electronic states (21 atoms): 22 s on 8 vCPUs (AMD EPYC).", "RPBE single point of a molecule in the DFT code, with a search for lower electronic states (21 atoms): 13 s on 8 vCPUs (AMD EPYC).", "rev-vdW-DF2 single point, with a search for lower electronic states, 4 runs (80 to 101 atoms): 372 to 635 s each on 16 vCPUs (AMD EPYC, Intel Xeon).", "optB88-vdW single point, with a search for lower electronic states, 4 runs (80 to 101 atoms): 246 to 933 s each on 16 vCPUs (AMD EPYC, Intel Xeon).", "RPBE single point, with a search for lower electronic states, 4 runs (80 to 101 atoms): 265 to 1,298 s each on 16 vCPUs (AMD EPYC, Intel Xeon).", "rev-vdW-DF2 single points on 5 structures in the DFT code, with a search for lower electronic states (101 atoms): 849 s on 32 vCPUs (AMD EPYC).", "optB88-vdW single points on 5 structures in the DFT code, with a search for lower electronic states (101 atoms): 918 s on 32 vCPUs (AMD EPYC).", "RPBE single points on 5 structures in the DFT code, with a search for lower electronic states (101 atoms): 1,497 s on 32 vCPUs (Intel Xeon).", "rev-vdW-DF2 single points on 3 structures in the DFT code, with a search for lower electronic states (101 atoms): 1,199 s on 16 vCPUs (AMD EPYC).", "optB88-vdW single points on 3 structures in the DFT code, with a search for lower electronic states (101 atoms): 1,205 s on 16 vCPUs (AMD EPYC).", "RPBE single points on 3 structures in the DFT code, with a search for lower electronic states (101 atoms): 915 s on 16 vCPUs (AMD EPYC).", "rev-vdW-DF2 single points on 4 structures in the DFT code, with a search for lower electronic states (101 atoms): 1,890 s on 16 vCPUs (Intel Xeon).", "optB88-vdW single points on 4 structures in the DFT code, with a search for lower electronic states (101 atoms): 1,789 s on 16 vCPUs (Intel Xeon).", "RPBE single points on 4 structures in the DFT code, with a search for lower electronic states (101 atoms): 2,323 s on 16 vCPUs (Intel Xeon).", "r²SCAN+rVV10 force constants by finite differences in the DFT code, 7 runs (80 to 101 atoms): 741 to 11,007 s each on 16 vCPUs (Intel Xeon).", "r²SCAN+rVV10 force constants by finite differences in the DFT code (21 atoms): 1,027 s on 8 vCPUs (AMD EPYC)."]}